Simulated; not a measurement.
{"material": "amorphous SiO₂/largely crystalline HfO₂ with an oxide layer of 75% Lu and 25% Pm", "family": "dipole layers between amorphous silica and largely crystalline hafnia", "design": {"dopant": "Pm", "codopant": "Lu", "share": 75}, "added_cations_1e14_per_cm2": {"Lu": 5.44, "Pm": 1.81}, "method": "Learned potentials made this structure. NEP89 quenched the two films, and PET-MAD relaxed them, and then, with every mass set to 25 u, melted the middle of the stack at 5000 K, held it at 3200 K for 4.5 ps, cooled it to 1400 K in 9 ps and then to 100 K, and relaxed it. r²SCAN in our DFT code at 500 eV (PAW, Γ point, dipole correction) then relaxed it for up to 12 steps, towards 0.12 eV/Å. Atoms tagged 0 stayed where the potentials put them, and those tagged 2 moved as one body. The undoped stacks' and crystalline oxides' values were calculated beforehand in our DFT code, with the same PAW files. A threshold shift is the vacuum step of a blank, which is the same stack with a layer of HfO₂, less this stack's. The learned potential is poor for open 4f shells, so it melted La in place of Pm, and only the DFT relaxation tells the two apart. There Pm is trivalent, with its 4f electrons held in the core, so their levels are left out of the gap.", "check_against_measurements": "This method missed its check: for six elements, differences between mean shifts were 0.32 V off, where 0.25 was allowed and predicting no change gives 0.44. That supports a large change's direction, and not its size. The other quantities are unchecked. No measured shift was compared for Lu. No measured shift was compared for Pm.", "limits": "There is no silicon channel, gate metal or fixed charge, and the layer was put at the interface by hand. The potentials have no explicit long-range electrostatics. PET-MAD's energies favour large dipoles more than r²SCAN's do, so it probably exaggerates differences between layers. The slab's free faces can set its gap. The melt's height is fixed by an assumed volume for each oxide, which the added thickness mostly repeats.", "note": "This is one small glass. Its step scatters from glass to glass by 0.6 to 1.2 V, depending on the layer, so only the mean of many is a prediction. A state's shares are as our DFT code divides it among the atoms, and another division would give other shares.", "caution": "Some of these results are doubtful; see the notes after them.", "zero_of_the_shifts": "The blank only adds HfO₂ to HfO₂, which should shift nothing, yet its vacuum step lies 0.26 ± 0.05 V from that of the stack with no layer, for an unknown cause. So the zero of these shifts is unsure by about that much, and those from the blank were mostly more negative than the measured ones.", "threshold_shift_of_all_cells_V": {"mean": -0.288, "standard_error": 0.068, "cells": 128, "mean_from_the_stack_with_no_layer": -0.024}, "r2SCAN": {"vacuum_step_hafnia_less_silica_eV": -0.989, "slab_gap_eV": 4.39, "highest_filled_state_shares": {"O": 0.89, "Si": 0.01, "Hf": 0.01, "Lu": 0.07, "Pm": 0.02}, "lowest_empty_state_shares": {"O": 0.41, "Si": 0.01, "Hf": 0.57, "Lu": 0.01, "Pm": 0.0}, "threshold_shift_V": -0.113, "largest_force_left_eV_per_angstrom": 0.074, "dopants": {"Lu": {"effective_coordination_number": 5.04, "oxygen_bond_angstrom": 2.207, "share_of_its_oxygens_on_Si": 0.6, "share_of_its_oxygens_on_Hf": 0.48}, "Pm": {"effective_coordination_number": 6.6, "oxygen_bond_angstrom": 2.466, "share_of_its_oxygens_on_Si": 0.21, "share_of_its_oxygens_on_Hf": 0.71}}, "Si_O_Si_bridges": 40, "oxygens_on_one_Si": 16, "O_O_bonds": 0}, "structure_from_the_learned_potentials": {"cell_angstrom": [10.5, 10.5, 29.0], "elements": "O Si O Si O O Si Si O Si O Si O O O O Si O O O O Si Si O O O Si O O O O O Si O O O O Si O O O O Si O O Si Si Si O O O Si O O Si O O O O O O Si Si O O O O O Si Si Si Si O O O O O Hf O Hf O Hf O O O O Hf O O O Hf O O O Hf Hf O O O O O Hf O O O Hf O O O O O Hf Hf Hf Hf Hf Hf O O Hf O O O O Hf Hf O Hf O O Hf O Hf O O O O Hf Hf Hf O O O O O Lu O O O Pm Lu O O O O Lu Lu O Lu Pm O Lu O O", "tags": "11000111100000111010100001100110101010001001010000001100100111111111110012121112111122121221121111122122122212211212212221221212222211112212121111111111111111111111", "positions_angstrom": [[0.02, 0.334, 14.953], [6.693, 1.292, 10.586], [5.775, 4.204, 5.51], [0.482, 7.724, 6.153], [7.397, 4.171, 7.52], [2.924, 3.724, 9.918], [5.076, 0.833, 12.974], [3.622, 7.069, 14.474], [4.372, 5.923, 13.361], [7.151, 4.893, 6.073], [1.87, 5.605, 8.388], [2.647, 4.184, 8.399], [4.549, 8.046, 6.411], [10.038, 4.964, 7.384], [6.791, 2.546, 9.561], [2.62, 5.932, 15.127], [5.676, 7.207, 9.85], [0.224, 9.252, 5.609], [7.214, 7.842, 9.882], [6.677, 8.81, 7.524], [5.294, 1.276, 11.381], [1.114, 0.074, 6.061], [10.056, 5.0, 5.753], [2.691, 8.866, 8.314], [0.391, 0.531, 7.429], [0.573, 3.874, 10.958], [2.067, 3.27, 11.224], [0.072, 7.45, 7.728], [1.223, 1.496, 5.28], [9.943, 5.869, 9.786], [0.302, 0.009, 12.326], [8.544, 4.627, 5.249], [2.895, 8.56, 9.88], [0.797, 4.043, 5.273], [1.862, 1.691, 11.224], [3.434, 2.932, 5.564], [7.054, 10.415, 9.798], [5.918, 7.465, 7.042], [4.088, 4.281, 7.663], [10.306, 6.548, 5.271], [5.151, 10.463, 16.275], [8.363, 1.619, 7.614], [0.286, 5.98, 8.409], [8.697, 4.484, 11.872], [2.669, 10.062, 6.114], [5.849, 5.744, 12.613], [9.507, 0.617, 8.237], [7.537, 9.067, 8.869], [5.611, 6.534, 8.334], [2.092, 7.518, 6.101], [8.942, 9.605, 8.342], [4.738, 3.371, 6.467], [7.803, 1.854, 11.704], [10.187, 0.836, 9.785], [7.131, 2.637, 8.004], [1.788, 3.089, 7.526], [0.093, 6.153, 12.271], [5.706, 2.26, 7.237], [6.842, 6.506, 6.105], [5.575, 6.12, 11.04], [6.374, 10.384, 13.282], [7.756, 3.296, 12.565], [3.547, 10.424, 16.72], [4.558, 8.392, 10.057], [2.655, 4.015, 12.529], [2.324, 7.193, 10.465], [5.05, 2.104, 14.019], [2.003, 9.79, 10.481], [0.896, 0.425, 10.852], [10.049, 5.07, 11.184], [1.808, 2.898, 5.889], [3.081, 8.616, 6.749], [3.004, 1.348, 17.308], [2.009, 8.996, 23.747], [1.652, 2.471, 19.344], [5.509, 8.994, 23.743], [7.073, 8.394, 16.906], [0.302, 6.851, 19.427], [7.435, 0.306, 18.029], [3.76, 2.597, 23.309], [2.092, 5.374, 20.107], [5.921, 9.507, 18.051], [9.03, 7.862, 19.195], [3.74, 5.71, 18.094], [3.762, 4.066, 21.918], [7.261, 4.065, 21.927], [5.469, 4.468, 18.13], [2.018, 6.553, 23.692], [2.018, 7.854, 19.67], [0.258, 4.069, 21.931], [7.258, 2.592, 23.314], [7.862, 0.177, 15.45], [8.968, 0.1, 20.158], [9.008, 6.552, 23.699], [3.74, 6.962, 19.692], [2.366, 4.107, 18.568], [2.519, 9.794, 15.683], [5.562, 5.462, 20.066], [7.318, 5.511, 18.005], [2.013, 3.745, 23.739], [7.263, 1.34, 21.728], [1.868, 0.06, 13.923], [3.767, 6.594, 21.733], [0.251, 1.343, 21.733], [0.298, 5.069, 18.221], [5.512, 5.184, 22.215], [0.256, 9.315, 21.934], [7.262, 6.593, 21.737], [8.971, 5.414, 20.086], [3.758, 9.314, 21.927], [9.007, 3.744, 23.747], [0.207, 1.065, 19.634], [8.871, 4.09, 18.325], [3.76, 7.846, 23.32], [0.923, 5.836, 16.318], [0.259, 7.848, 23.327], [9.009, 5.184, 22.223], [0.575, 7.461, 17.386], [5.51, 1.3, 23.679], [7.259, 7.845, 23.323], [3.758, 1.34, 21.728], [1.971, 0.096, 20.131], [7.261, 9.312, 21.929], [5.51, 6.55, 23.693], [3.512, 1.135, 19.381], [0.257, 2.596, 23.317], [5.504, 0.474, 19.86], [5.51, 10.428, 22.21], [0.261, 6.595, 21.742], [9.007, 8.996, 23.751], [2.007, 10.432, 22.216], [5.506, 3.742, 23.74], [7.389, 6.759, 19.611], [4.145, 3.132, 19.0], [5.63, 7.969, 19.392], [0.105, 0.497, 17.759], [2.007, 1.304, 23.684], [9.007, 10.432, 22.217], [7.463, 1.423, 19.645], [2.012, 5.185, 22.217], [3.814, 9.719, 18.21], [9.005, 1.302, 23.69], [9.219, 2.583, 19.588], [6.939, 2.998, 18.403], [9.337, 3.067, 16.72], [8.834, 0.314, 13.574], [3.667, 0.067, 13.075], [2.099, 1.92, 14.552], [6.362, 4.181, 12.671], [6.868, 2.103, 15.887], [6.519, 8.885, 14.829], [8.258, 2.689, 13.961], [9.868, 5.85, 15.236], [1.866, 3.902, 16.565], [8.722, 8.651, 14.16], [3.511, 3.54, 14.707], [0.67, 1.942, 16.279], [2.615, 7.883, 13.488], [8.978, 6.71, 13.617], [9.334, 9.283, 16.816], [4.731, 7.795, 15.294], [2.256, 6.237, 12.226], [6.868, 6.721, 13.371], [5.088, 3.849, 16.269]]}, "structure_after_r2SCAN": {"cell_angstrom": [10.5, 10.5, 29.0], "elements": "O Si O Si O O Si Si O Si O Si O O O O Si O O O O Si Si O O O Si O O O O O Si O O O O Si O O O O Si O O Si Si Si O O O Si O O Si O O O O O O Si Si O O O O O Si Si Si Si O O O O O Hf O Hf O Hf O O O O Hf O O O Hf O O O Hf Hf O O O O O Hf O O O Hf O O O O O Hf Hf Hf Hf Hf Hf O O Hf O O O O Hf Hf O Hf O O Hf O Hf O O O O Hf Hf Hf O O O O O Lu O O O Pm Lu O O O O Lu Lu O Lu Pm O Lu O O", "tags": "11000111100000111010100001100110101010001001010000001100100111111111110012121112111122121221121111122122122212211212212221221212222211112212121111111111111111111111", "positions_angstrom": [[0.009, 0.182, 14.878], [6.676, 1.282, 10.563], [5.775, 4.204, 5.51], [0.482, 7.724, 6.153], [7.397, 4.171, 7.52], [2.902, 3.721, 9.921], [5.085, 0.707, 12.905], [3.592, 7.023, 14.423], [4.342, 5.903, 13.289], [7.151, 4.893, 6.073], [1.87, 5.605, 8.388], [2.647, 4.184, 8.399], [4.549, 8.046, 6.411], [10.038, 4.964, 7.384], [6.786, 2.552, 9.556], [2.577, 5.89, 15.037], [5.683, 7.203, 9.844], [0.224, 9.252, 5.609], [7.221, 7.843, 9.884], [6.677, 8.81, 7.524], [5.273, 1.259, 11.34], [1.114, 0.074, 6.061], [10.056, 5.0, 5.753], [2.691, 8.866, 8.314], [0.391, 0.531, 7.429], [0.532, 3.775, 10.927], [2.042, 3.208, 11.203], [0.072, 7.45, 7.728], [1.223, 1.496, 5.28], [9.929, 5.816, 9.775], [0.27, -0.064, 12.258], [8.544, 4.627, 5.249], [2.899, 8.53, 9.873], [0.797, 4.043, 5.273], [1.875, 1.629, 11.18], [3.434, 2.932, 5.564], [7.046, 10.416, 9.768], [5.918, 7.465, 7.042], [4.088, 4.281, 7.663], [10.306, 6.548, 5.271], [5.158, 10.375, 16.171], [8.363, 1.619, 7.614], [0.286, 5.98, 8.409], [8.669, 4.433, 11.864], [2.669, 10.062, 6.114], [5.817, 5.7, 12.574], [9.507, 0.617, 8.237], [7.537, 9.067, 8.869], [5.611, 6.534, 8.334], [2.092, 7.518, 6.101], [8.942, 9.605, 8.342], [4.738, 3.371, 6.467], [7.792, 1.823, 11.677], [10.18, 0.84, 9.772], [7.131, 2.637, 8.004], [1.788, 3.089, 7.526], [0.102, 6.062, 12.236], [5.706, 2.26, 7.237], [6.842, 6.506, 6.105], [5.587, 6.088, 11.003], [6.375, 10.224, 13.13], [7.705, 3.247, 12.557], [3.551, 10.317, 16.606], [4.56, 8.378, 10.057], [2.614, 3.929, 12.526], [2.329, 7.155, 10.438], [5.093, 1.943, 13.987], [1.988, 9.741, 10.467], [0.886, 0.382, 10.814], [10.031, 4.988, 11.159], [1.808, 2.898, 5.889], [3.081, 8.616, 6.749], [2.991, 1.247, 17.153], [1.986, 8.907, 23.597], [1.617, 2.358, 19.134], [5.486, 8.905, 23.593], [7.085, 8.283, 16.807], [0.251, 6.762, 19.271], [7.446, 0.206, 17.885], [3.737, 2.508, 23.159], [2.077, 5.267, 19.96], [5.924, 9.412, 17.924], [8.986, 7.781, 19.081], [3.729, 5.591, 17.936], [3.739, 3.977, 21.768], [7.239, 3.976, 21.777], [5.454, 4.348, 17.993], [1.995, 6.464, 23.541], [1.985, 7.735, 19.462], [0.236, 3.98, 21.78], [7.236, 2.503, 23.164], [7.825, 0.057, 15.336], [8.945, 0.007, 20.018], [8.986, 6.463, 23.548], [3.713, 6.852, 19.532], [2.345, 4.011, 18.416], [2.53, 9.646, 15.589], [5.539, 5.352, 19.916], [7.297, 5.397, 17.855], [1.99, 3.656, 23.589], [7.241, 1.251, 21.577], [1.875, -0.119, 13.836], [3.745, 6.505, 21.583], [0.229, 1.254, 21.582], [0.283, 4.97, 18.078], [5.489, 5.094, 22.065], [0.234, 9.226, 21.783], [7.24, 6.504, 21.586], [8.95, 5.32, 19.929], [3.735, 9.225, 21.776], [8.985, 3.654, 23.597], [0.185, 0.964, 19.494], [8.851, 3.98, 18.176], [3.738, 7.756, 23.17], [0.87, 5.733, 16.184], [0.236, 7.759, 23.176], [8.987, 5.095, 22.073], [0.43, 7.366, 17.204], [5.488, 1.211, 23.529], [7.237, 7.756, 23.173], [3.736, 1.25, 21.577], [1.953, 0.008, 19.988], [7.239, 9.223, 21.779], [5.488, 6.461, 23.542], [3.497, 1.038, 19.244], [0.235, 2.507, 23.167], [5.5, 0.375, 19.719], [5.488, 10.339, 22.06], [0.239, 6.506, 21.591], [8.985, 8.906, 23.601], [1.985, 10.342, 22.066], [5.484, 3.653, 23.59], [7.36, 6.658, 19.454], [4.12, 3.022, 18.863], [5.606, 7.866, 19.255], [0.069, 0.351, 17.641], [1.985, 1.215, 23.534], [8.985, 10.343, 22.067], [7.454, 1.322, 19.5], [1.99, 5.096, 22.067], [3.807, 9.627, 18.096], [8.983, 1.212, 23.54], [9.199, 2.488, 19.448], [6.924, 2.877, 18.229], [9.316, 2.909, 16.612], [8.826, 0.202, 13.502], [3.668, -0.048, 12.979], [2.107, 1.742, 14.456], [6.313, 4.134, 12.624], [6.866, 1.981, 15.821], [6.528, 8.752, 14.729], [8.171, 2.64, 13.957], [9.826, 5.632, 15.109], [1.853, 3.794, 16.408], [8.757, 8.531, 14.128], [3.497, 3.368, 14.653], [0.681, 1.795, 16.186], [2.593, 7.854, 13.426], [8.958, 6.594, 13.548], [9.288, 9.226, 16.676], [4.71, 7.723, 15.253], [2.259, 6.166, 12.192], [6.837, 6.674, 13.339], [5.107, 3.708, 16.143]]}, "notes_on_the_results": {"known_limit": "Where our DFT code holds a lanthanide's 4f shell in the core, it uses pslibrary's PAW files with an added f projector. That projector was set by agreement with VASP, so a repeat in VASP isn't wholly independent. "}, "run_times": ["melt and quench of 2 cells with the learned potential PET-MAD, 64 runs (164 atoms): 2,552 to 5,030 s each on 4 vCPUs (AMD EPYC, Intel Xeon).", "r²SCAN relaxation in our DFT code, 128 runs (164 atoms): 147 to 1,136 s each on 16 vCPUs (AMD EPYC, Intel Xeon).", "HSE06 single point in our DFT code, 4 runs (164 atoms): 464 to 1,301 s each on 16 vCPUs (AMD EPYC, Intel Xeon)."]}